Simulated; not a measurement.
{"formula": "Ta2NbCr", "space_group": "P4/mmm", "property": "plasma frequency and Fermi velocity", "method": {"name": "r²SCAN", "program": "The DFT code and BoltzTraP2 26.3.1", "known_error": "In our tests on 28 metals, its plasma frequencies missed the measured ones by 13% in the median and were mostly too high, most of all in the magnets Fe and FeSn, at 1.7 and 2.6 times the measured."}, "notes": ["BoltzTraP2 interpolated the bands from 396 irreducible k-points. The sums over the Fermi surface are at 300 K, without spin–orbit coupling. The plasma frequency is Drude's, unscreened. All electrons are taken to have one mean free path λ, which isn't calculated. Correlations that make electrons heavier are left out.", "These are the figures of the magnetic order that is given, and can change much with that order.", "The remaining notes are on the crystal's structure and ground state.", "r²SCAN puts the magnetic metals Cr, Fe and Co too low in energy beside many of their compounds, so one that has been made can seem unstable, most of all where that element is among its competing phases.", "r²SCAN can give a metal moments that are too large, or that the real one lacks, and can choose the wrong order."], "caution": "The crystal's structure or ground state is in some doubt; see the notes after the results.", "structure": {"cell": {"a": 3.17, "c": 6.531}, "sites": [["Ta", "2g", 0, 0, 0.269], ["Nb", "1c", 0.5, 0.5, 0], ["Cr", "1d", 0.5, 0.5, 0.5]], "relaxed_in": "r²SCAN", "starting_structure": "a calculated one from the Alexandria database"}, "values": {"plasma_frequency_eV": 6.27, "rms_fermi_velocity_1e5_m_per_s": 4.72, "resistivity_times_mean_free_path_1e-16_ohm_m2": 6.36, "lowest_plasma_frequency_eV": 4.39, "highest_plasma_frequency_eV": 7.02, "resistivity_times_mean_free_path_along_best_axis_1e-16_ohm_m2": 5.09, "resistivity_times_mean_free_path_along_worst_axis_1e-16_ohm_m2": 12.7}, "ground_state": {"method": "r²SCAN", "program": "dft", "energy_above_hull_meV_per_atom": 89, "magnetic_order": "antiferromagnetic", "kind_of_order_is_decided_in_this_method": false}, "notes_on_the_results": {"notes": ["The plasma frequency is 7.02 eV in the ab plane and 4.39 along c, with a root mean square of 6.27. On their own k-mesh, these sums have 1.11 states per eV and atom at the Fermi level.", "The resistivity times λ is 5.09 × 10⁻¹⁶ Ω m² in the ab plane and 12.7 along c, with a harmonic mean of 6.36.", "The remaining notes are on the crystal's structure and ground state.", "The magnetic order is undecided, since the lowest states are too close to rank with confidence."]}, "run_times": {"this_property": ["r²SCAN single point with band energies, 5 runs (8 atoms, 1,734 k-points, spin-polarised): from 21 s to 59 s (both of those: bands at 320 k-points) on 16 vCPUs, summing to 3.0 min.", "BoltzTraP2, band interpolation and Boltzmann transport, 3 runs (8 atoms, 20 bands): from 10 s (77 irreducible k-points) to 21 s (396 irreducible k-points) on 4 vCPUs (AMD EPYC), summing to 43 s.", "Together these used 52 vCPU-minutes."]}}